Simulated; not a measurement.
{"material": "amorphous Si₉₃La₇ oxide", "family": "silicate glasses and oxynitrides", "design": {"base": "Si", "second": "La", "second_percent": 7, "third": null, "third_percent": 0, "fourth": null, "fourth_percent": 0, "nitrogen": 0}, "nominal_atomic_percent": {"La": 2.36, "O": 66.27, "Si": 31.37}, "method": "One cell of this glass, which learned potentials quenched from the melt and DFT then relaxed. One cell's values scatter about the glass's. Springs kept the hot anions from pairing. So fast a quench leaves more disorder than a real glass has, and the composition may really crystallise or unmix. VASP then calculated the cells in r²SCAN+rVV10 at one k-point, without spin. A learned potential proposes how the ions follow a strain or a field, and directions in which it slides are pinned. That can leave one cell's modulus a fifth too high. The moduli are Voigt's averages, an upper bound. Neighbours are counted within 1.32 times the cation's usual distance to its three nearest anions, and their means are over the cations. The mean bond length averages each kind of bond's median. The formation energy is from the elements' crystals and molecules, with no correction. The electrons' responses are plain r²SCAN's. The spectrum is of independent electrons on a finer mesh, with the empty bands raised by HSE06's shift. Tauc's line is fitted where α is 30,000 to 200,000 per cm, and no gap is given where it ends well below the cells' lowest transitions. The index is at 633 nm, from ε∞ in a finite field, with that spectrum's dispersion.", "check_against_measurements": {"summary": "Against measurements on dense films and bulk glasses of oxides and oxynitrides, this method's mean error, and its root-mean-square error in a change, were: density 1% low and 5% (45 cases); Young's modulus 18% low and 21% (29 cases); index 1% high and 3% (34 cases); dielectric constant κ 3% low and 37% (76 cases); Tauc gap 13% low and 23% (31 cases, and 1 with no value). Over amorphous materials of all sorts, they were 1% high and 2% for 50 bond lengths, and 1% high and 13% for 53 coordination numbers. No formation energy or thermal conductivity was compared.", "properties": {"density": {"bar": "met", "least_change_taken_as_resolved": "12%"}, "Young's modulus": {"bar": "missed, with an error in a change of 21% (23% among films), against a bar of 11% and 64% for predicting no change", "least_change_taken_as_resolved": "26%"}, "refractive index": {"bar": "missed, with an error in a change of 4.1% among films, against a bar of 3.5% and 19% for predicting no change", "least_change_taken_as_resolved": "7%"}, "dielectric constant κ": {"bar": "missed, with an error in a change of 37% (45% among films), against a bar of 15% and 90% for predicting no change", "least_change_taken_as_resolved": "57%"}, "Tauc gap": {"bar": "missed, with an error in a change of 23%, against a bar of 9% and 39% for predicting no change", "least_change_taken_as_resolved": "26%"}, "mean bond length": {"bar": "missed, with an error in a change of 2.7% among films, against a bar of 2% and 22% for predicting no change", "least_change_taken_as_resolved": "4%"}, "mean coordination number": {"bar": "missed, with an error in a change of 13% (15% among films), against a bar of 10% and 69% for predicting no change", "least_change_taken_as_resolved": "17%"}}}, "atoms_in_the_cell": {"La": 2, "O": 65, "Si": 31}, "density_g_per_cm3": 2.4, "youngs_modulus_gpa": 65.536, "mean_coordination": 4.091, "mean_bond_length_angstrom": 1.689, "formation_energy_ev_per_atom": -2.991, "static_dielectric_constant": 4.339, "refractive_index": 1.479, "tauc_gap_ev": 7.047, "bulk_modulus_gpa": 38.202, "shear_modulus_gpa": 26.99, "electronic_dielectric_constant": 2.165, "hse06_gap_between_levels_at_gamma_ev": 6.095, "failures": [], "structure_from_the_learned_potential": {"cubic_cell_side_angstrom": 11.485, "positions_angstrom": {"La": [[4.032, 7.567, 3.664], [4.28, 3.486, 9.387]], "O": [[2.149, 0.332, 9.342], [3.198, 1.23, 1.081], [0.317, 8.231, 2.505], [6.952, 3.719, 2.253], [5.659, 1.586, 3.171], [2.093, 2.653, 10.703], [2.879, 4.507, 4.244], [5.888, 6.127, 6.785], [9.744, 11.21, 10.658], [3.279, 0.68, 3.963], [6.28, 3.225, 10.187], [3.542, 6.954, 5.762], [4.665, 8.237, 10.774], [1.898, 3.342, 1.968], [6.153, 8.526, 1.851], [10.385, 6.331, 3.884], [11.256, 0.93, 6.499], [2.521, 8.46, 1.131], [6.742, 9.803, 11.143], [1.036, 10.395, 7.493], [6.219, 5.133, 4.299], [8.306, 1.56, 2.902], [1.107, 10.879, 4.902], [0.376, 0.905, 11.333], [1.69, 10.588, 2.458], [7.741, 6.254, 2.18], [6.832, 1.597, 0.815], [4.955, 0.957, 10.673], [8.471, 10.414, 8.611], [7.721, 10.61, 2.001], [1.061, 7.441, 4.858], [3.755, 6.72, 8.377], [1.339, 7.561, 7.612], [3.818, 4.58, 6.887], [4.041, 3.726, 0.3], [6.084, 7.672, 4.608], [5.423, 6.03, 1.867], [5.911, 10.878, 7.871], [10.494, 7.104, 6.408], [0.391, 3.738, 4.246], [5.489, 0.478, 5.576], [3.205, 9.38, 8.371], [10.347, 10.007, 6.18], [9.098, 8.429, 4.535], [10.165, 0.017, 1.81], [4.998, 1.924, 7.924], [6.629, 8.576, 8.805], [0.875, 5.298, 6.369], [8.952, 10.985, 4.26], [3.436, 0.057, 7.058], [6.925, 7.198, 11.195], [1.915, 2.974, 6.187], [1.221, 5.786, 2.747], [10.756, 3.309, 6.796], [9.496, 1.36, 8.42], [3.281, 10.404, 11.155], [8.215, 6.173, 5.553], [5.108, 10.89, 1.418], [0.376, 2.148, 8.873], [2.183, 7.979, 10.138], [4.414, 2.708, 5.154], [3.362, 9.562, 4.195], [7.696, 9.607, 6.361], [7.502, 0.914, 9.946], [0.215, 9.847, 0.457]], "Si": [[0.339, 6.947, 3.469], [2.404, 10.792, 3.924], [1.175, 9.299, 1.647], [2.47, 10.807, 8.093], [2.849, 2.801, 0.733], [6.909, 2.122, 2.318], [1.588, 4.274, 3.251], [6.617, 7.061, 1.299], [8.839, 0.255, 9.426], [4.127, 0.141, 0.338], [6.618, 6.375, 5.342], [0.619, 6.886, 6.343], [8.97, 9.801, 5.36], [4.267, 6.175, 6.91], [6.455, 10.023, 1.247], [8.829, 0.041, 2.745], [0.527, 3.796, 5.887], [7.15, 9.86, 7.876], [5.006, 0.539, 7.146], [6.239, 8.453, 10.371], [10.802, 1.924, 7.669], [10.842, 11.232, 0.35], [3.183, 8.785, 11.144], [6.419, 1.755, 10.753], [1.207, 1.445, 10.06], [2.603, 7.881, 8.564], [3.271, 3.69, 5.625], [6.593, 5.174, 2.734], [0.199, 10.897, 6.214], [9.517, 6.985, 5.107], [4.701, 1.299, 4.429]]}}, "structure_relaxed_by_dft": {"cubic_cell_side_angstrom": 11.483, "positions_angstrom": {"La": [[4.042, 7.577, 3.673], [4.303, 3.526, 9.398]], "O": [[2.159, 0.33, 9.348], [3.2, 1.237, 1.079], [0.316, 8.246, 2.514], [6.935, 3.715, 2.26], [5.66, 1.566, 3.164], [2.099, 2.659, 10.701], [2.876, 4.511, 4.246], [5.89, 6.129, 6.795], [9.759, 11.205, 10.649], [3.269, 0.693, 3.966], [6.292, 3.219, 10.192], [3.542, 6.959, 5.766], [4.661, 8.236, 10.779], [1.894, 3.347, 1.969], [6.154, 8.522, 1.849], [10.384, 6.332, 3.877], [11.264, 0.931, 6.492], [2.526, 8.461, 1.147], [6.747, 9.798, 11.138], [1.037, 10.395, 7.494], [6.189, 5.138, 4.303], [8.31, 1.563, 2.9], [1.1, 10.868, 4.895], [0.395, 0.903, 11.341], [1.679, 10.61, 2.443], [7.732, 6.249, 2.192], [6.83, 1.59, 0.816], [4.959, 0.947, 10.665], [8.465, 10.391, 8.616], [7.723, 10.609, 2.0], [1.062, 7.439, 4.86], [3.755, 6.716, 8.384], [1.342, 7.558, 7.615], [3.817, 4.585, 6.881], [4.046, 3.737, 0.314], [6.102, 7.678, 4.614], [5.411, 6.027, 1.859], [5.913, 10.896, 7.88], [10.492, 7.094, 6.403], [0.388, 3.743, 4.249], [5.486, 0.48, 5.577], [3.208, 9.379, 8.371], [10.343, 10.0, 6.178], [9.09, 8.423, 4.535], [10.168, 0.011, 1.805], [4.979, 1.945, 7.914], [6.604, 8.574, 8.795], [0.889, 5.294, 6.378], [8.956, 10.981, 4.256], [3.434, 0.061, 7.053], [6.916, 7.187, 11.19], [1.921, 2.967, 6.183], [1.228, 5.796, 2.747], [10.758, 3.307, 6.8], [9.495, 1.334, 8.405], [3.27, 10.403, 11.157], [8.214, 6.154, 5.542], [5.106, 10.885, 1.414], [0.374, 2.131, 8.875], [2.181, 7.976, 10.142], [4.425, 2.717, 5.141], [3.345, 9.566, 4.164], [7.686, 9.613, 6.358], [7.507, 0.901, 9.948], [0.219, 9.835, 0.446]], "Si": [[0.341, 6.954, 3.468], [2.392, 10.805, 3.913], [1.176, 9.306, 1.648], [2.472, 10.809, 8.092], [2.849, 2.808, 0.735], [6.907, 2.118, 2.317], [1.585, 4.281, 3.251], [6.615, 7.056, 1.298], [8.84, 0.24, 9.422], [4.124, 0.142, 0.336], [6.617, 6.37, 5.345], [0.621, 6.882, 6.346], [8.963, 9.798, 5.359], [4.267, 6.178, 6.912], [6.457, 10.022, 1.246], [8.834, 0.041, 2.743], [0.53, 3.794, 5.89], [7.138, 9.859, 7.874], [5.003, 0.55, 7.148], [6.234, 8.45, 10.366], [10.8, 1.918, 7.666], [10.852, 11.228, 0.347], [3.179, 8.783, 11.151], [6.423, 1.742, 10.749], [1.219, 1.446, 10.063], [2.603, 7.883, 8.567], [3.277, 3.687, 5.622], [6.576, 5.171, 2.739], [0.197, 10.89, 6.212], [9.512, 6.977, 5.103], [4.701, 1.299, 4.425]]}}, "run_times": ["melt and quench on the learned potential PET-MAD-S 1.6, 6 runs (98 to 101 atoms): 2,945 to 5,083 s each on 4 vCPUs (AMD EPYC, Intel Xeon).", "r²SCAN+rVV10 relaxation in VASP, 6 runs (98 to 101 atoms): 247 to 1,398 s each on 16 vCPUs (AMD EPYC, Intel Xeon).", "r²SCAN response to a field in VASP, 4 runs (98 to 101 atoms): 908 to 2,475 s each on 16 vCPUs (AMD EPYC, Intel Xeon).", "r²SCAN+rVV10 force constants in VASP, 4 runs (98 to 101 atoms): 487 to 1,008 s each on 16 vCPUs (AMD EPYC, Intel Xeon).", "r²SCAN+rVV10 elastic constants in VASP, 6 runs (98 to 101 atoms): 761 to 1,319 s each on 16 vCPUs (AMD EPYC, Intel Xeon).", "HSE06 levels in VASP, 4 runs (98 to 101 atoms): 157 to 538 s each on 16 vCPUs (AMD EPYC, Intel Xeon).", "r²SCAN optical spectrum in VASP, 4 runs (98 to 101 atoms): 435 to 1,452 s each on 16 vCPUs (AMD EPYC, Intel Xeon)."]}